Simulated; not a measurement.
{"formula": "Cs2NaHgF6", "space_group": "Fm-3m", "property": "magnetocrystalline anisotropy and orbital moments", "method": {"name": "r²SCAN with spin–orbit coupling, by second variation with a local stand-in for r²SCAN's exchange–correlation kernel in the spins' response", "program": "dft", "known_error": "On 20 ferromagnetic metals in our tests, given their measured structures and orders, it had the measured easy direction for 15 and the anisotropy constant within a factor of two for 10, but another order can reverse its sign."}, "notes": ["These values belong to the calculated collinear order, which may well not be the real one, and another order would have others.", "The finest k-mesh has 216 points, with 106 empty bands and a smearing of 0.1 eV.", "By its cubic symmetry the crystal has no anisotropy of second order.", "The remaining notes are on the crystal's structure and ground state.", "Without a U, r²SCAN can turn an insulating oxide or halide with moments into a metal.", "r²SCAN can give a metal moments that are too large, or that the real one lacks, and can choose the wrong order."], "caution": "The crystal's structure or ground state is in some doubt; see the notes after the results.", "structure": {"cell": {"a": 8.973}, "sites": [["Cs", "8c", 0.25, 0.25, 0.25], ["Na", "4a", 0, 0, 0], ["Hg", "4b", 0.5, 0.5, 0.5], ["F", "24e", 0.2561, 0, 0]], "relaxed_in": "r²SCAN", "starting_structure": "a calculated one from the Alexandria database"}, "values": {"anisotropy_constant_MJ_per_m3": null}, "ground_state": {"method": "r²SCAN", "program": "dft", "energy_above_hull_meV_per_atom": 0, "magnetic_order": "ferromagnetic"}, "notes_on_the_results": {"notes": ["None of the figures below is given as a value, since it is an oxide or a halide that comes out as a metal, which is often false and then spoils the anisotropy.", "Spin–orbit coupling is added to the collinear state by second variation. In r²SCAN the spin moments within atomic spheres are Hg 0.29, F 0.12 μB. The net spin moment gives μ₀M = 0.06 T.", "Orbital moments within atomic spheres, in second variation, with the spins along a, and positive where parallel to the atom's spin: Hg 0.126; F −0.007 μB.", "The remaining notes are on the crystal's structure and ground state.", "The Hg ions lie on a symmetry axis and, by a rough count from the net moment, may have their d level partly filled. Uniform strains that split it led to no clearly lower state, but no run started from a Jahn–Teller distortion that alternates from ion to ion. So r²SCAN could have missed a gap that needs such a distortion, or an order of the orbitals or charges."]}, "run_times": {"this_property": ["r²SCAN single point with force-theorem magnetic anisotropy (10 atoms, 6×6×6 k-mesh, spin-polarised): 49 s on 4 vCPUs (Intel Xeon)."]}}